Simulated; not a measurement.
{"formula": "RbLiHfS3", "space_group": "Cmcm", "property": "refractive index and optical absorption", "method": {"name": "r²SCAN by independent particles, moved to HSE06's gap, without excitons, local fields, phonons or spin–orbit coupling", "program": "dft", "known_error": "In our tests on 54 crystals with direct gaps over 1.2 eV, it missed the refractive index measured below the gap by 3% on average, while Abbe numbers were about a quarter too high, and absorption near the edge was often only half the measured."}, "notes": ["The onsets share the error of HSE06's gap. In our tests on 150 semiconductors to which it gave 1 to 4 eV, HSE06 missed the measured gap by 0.3 eV on average, and was up to about 1 eV too narrow in ionic ones.", "The remaining notes are on the crystal's structure and ground state.", "The gap in r²SCAN is typically 20 to 30% too narrow, by our tests."], "values": {"refractive_index_at_long_wavelengths": 2.33, "electronic_permittivity": 5.43, "refractive_index_at_589_nm": 2.52, "refractive_index_at_589_nm_by_polarisation": {"along a": 2.67, "along b": 2.3, "along c": 2.56}, "birefringence_at_long_wavelengths": 0.238, "birefringence_at_589_nm": 0.375, "abbe_number": null, "onset_of_direct_absorption_at_1_per_μm_eV": 2.66, "onset_above_band_gap_eV": 0.16, "onset_of_direct_absorption_at_10_per_μm_eV": 3.25, "direct_absorption_at_589_nm_per_μm": 0, "efficiency_of_an_ideal_solar_cell_0.5_μm_thick_by_direct_absorption_percent": 8.7}, "structure": {"cell": {"a": 3.789, "b": 14.504, "c": 9.967}, "sites": [["Rb", "4c", 0, 0.2624, 0.25], ["Li", "4c", 0, 0.5432, 0.25], ["Hf", "4a", 0, 0, 0], ["S", "4c", 0, 0.9517, 0.25], ["S", "8f", 0, 0.3837, 0.5433]], "relaxed_in": "r²SCAN", "starting_structure": "a calculated one, made by putting other elements into a structure from the Materials Project or the Crystallography Open Database and relaxing it with the learned potential PET-OMat"}, "ground_state": {"method": "r²SCAN", "program": "dft", "energy_above_hull_meV_per_atom": 6, "magnetic_order": "none"}, "notes_on_the_results": {"notes": ["Every transition is moved up by 0.55 eV, which makes the least direct gap 2.66 eV, as in HSE06. The band gap in HSE06 is 2.51 eV, and without phonons nothing is absorbed between the two.", "The transition across r²SCAN's least direct gap, at Γ, is allowed: its Kane energy 2|p|²/m is 1.20 eV, as a mean over polarisations (3.6 along a, 0.00 along b and 0.00 along c).", "Some polarisation reaches 1 per μm at 2.66 eV, and at 3.20 eV all of them do, a spread of 0.53 eV. By axis, it is first reached at 2.66 eV along a, 3.01 eV along b and 3.20 eV along c.", "Up to 10 eV, the mean ε₂, smoothed by 0.1 eV, has peaks of 8.3 at 4.5 eV, 5.8 at 6.8 eV and 5.8 at 8.5 eV.", "The mean index rises by 0.2205 from 656 to 486 nm, for an Abbe number of 6.9, which doesn't count, since the crystal absorbs at or near those wavelengths.", "Sunlight (AM1.5G) offers 6.1 mA/cm² above the band gap of 2.51 eV, of which a film 500 nm thick on a mirror, with no reflection at its front, absorbs 4.3 by direct transitions. With only the radiative loss of a perfect absorber with that gap, a film's efficiency would be 8.7%."]}, "run_times": {"this_property": ["HSE06 single point with band energies (12 atoms, 48 k-points, bands at 3 k-points): 17 s on 16 vCPUs (Intel Xeon).", "r²SCAN single point with independent-particle optics (12 atoms, 81 k-points, 118 bands, k·p interpolation between the k-points): 1.8 min on 4 vCPUs (Intel Xeon).", "r²SCAN single point with independent-particle optics (12 atoms, 81 k-points, 1 k-point for the optics, 31 empty bands): 23 s on 4 vCPUs (Intel Xeon).", "Together these used 13 vCPU-minutes."]}}